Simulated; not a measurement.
{"formula": "Cs2Cu2Si8O19", "space_group": "P2_1/m", "property": "orbital make-up of the electronic states", "method": {"name": "r²SCAN+U (U = 3 eV on Cu), with Löwdin's projections of the states", "program": "our DFT code", "known_error": "In our tests on eleven compounds of Cr to Ni, VASP's U, which acts on other orbitals than our DFT code's, gave the d states 1 to 9 points more of the valence edge, in one made the lowest empty state another band's, and moved the d states' centre up by up to 0.4 eV and the anion's p down by up to 0.6 in the five where those were compared, while another choice of orbitals often changes a share by 10 to 60% of itself."}, "notes": ["Our DFT code projects the states on free atoms' orbitals, made orthogonal by Löwdin's method, and our own script averages over energy, so counts and shares are approximate.", "A shell's centre is the mean energy of the middle 80% of its filled states, over all its element's atoms, and its marks are the means around their 10% and 90% points. Its count includes its share of the bonds, so a formally empty shell has one too.", "What a shell has below the lowest energy that is counted, as in the 2s bands of N, O and F, is left out, so its count can be short.", "Energies are from the valence-band top, and states are counted down to −12 eV, or −17 for Cs 5p. A shell may have gaps between its marks, so its centre is a mean and needn't be a level. Weight in a distant band can pull a mark far out, and the centre too.", "The U lowers the filled states of the shell that it acts on and raises the empty ones, so these figures depend on its size.", "The shares of the highest filled and the lowest empty state are means over any states that are degenerate with them. Those within 0.3 eV can differ, since a flatter band nearby can outweigh that state.", "The rest of the states lies in shells that aren't named, such as most elements' outer s, or in no orbital, as between the atoms. Most metals' empty p shells aren't projected on, so their neighbours' counts and shares take in part of that weight.", "The empty d shell of Cs isn't projected on, so the other atoms' shares take in part of that weight.", "These states are calculated without spin–orbit coupling, which would split Cs 5p.", "The remaining notes are on the crystal's structure and ground state.", "In our tests on ten oxides and oxychlorides of divalent Cu, the gap in r²SCAN with a U missed measured ones by 0.4 eV on average, and was from 1.0 too narrow to 0.4 too wide.", "r²SCAN+U can choose the wrong magnetic order, or give one to a crystal that really has none."], "caution": "The crystal's structure or ground state is in some doubt; see the notes after the results.", "values": {"filled_shells": {"Cs 5p": {"electrons_per_atom": 6.0, "centre_eV": -6.14, "lower_mark_eV": -6.8, "upper_mark_eV": -5.0}, "Cu 3d": {"electrons_per_atom": 9.2, "centre_eV": -2.91, "lower_mark_eV": -5.0, "upper_mark_eV": -0.9}, "Si 3p": {"electrons_per_atom": 0.9, "centre_eV": -5.22, "lower_mark_eV": -7.8, "upper_mark_eV": -2.3}, "O 2p": {"electrons_per_atom": 5.2, "centre_eV": -3.32, "lower_mark_eV": -7.2, "upper_mark_eV": -0.8}}, "shares_within_0.3_eV_of_the_valence_band_top_percent": {"O 2p": 76, "Cu 3d": 18, "Si 3p": 2, "the rest": 4}, "shares_within_0.3_eV_of_the_conduction_band_bottom_percent": {"Cu 3d": 68, "O 2p": 23, "Si 3p": 2, "the rest": 7}, "shares_of_the_highest_filled_state_percent": {"O 2p": 71, "Cu 3d": 22, "Si 3p": 2, "the rest": 5}, "shares_of_the_lowest_empty_state_percent": {"Cu 3d": 68, "O 2p": 23, "Si 3p": 2, "the rest": 7}}, "structure": {"cell": {"a": 9.962, "b": 8.529, "c": 11.729, "beta": 94.85}, "sites": [["Cs", "2e", 0.0086, 0.25, 0.5465], ["Cs", "2e", 0.4029, 0.25, 0.021], ["Cu", "4f", 0.3498, 0.0067, 0.5156], ["Si", "4f", 0.0568, 0.0656, 0.8853], ["Si", "4f", 0.1707, 0.07, 0.2805], ["Si", "4f", 0.2972, 0.5645, 0.7676], ["Si", "4f", 0.4361, 0.5672, 0.2636], ["O", "2a", 0, 0, 0], ["O", "2e", 0.0909, 0.25, 0.9021], ["O", "2e", 0.1251, 0.25, 0.2504], ["O", "2e", 0.6005, 0.25, 0.7599], ["O", "2e", 0.669, 0.25, 0.2186], ["O", "4f", 0.0512, 0.5428, 0.223], ["O", "4f", 0.1968, 0.5213, 0.8663], ["O", "4f", 0.1937, 0.0321, 0.4128], ["O", "4f", 0.2437, 0.5087, 0.6434], ["O", "4f", 0.3063, 0.0357, 0.2135], ["O", "4f", 0.4407, 0.0219, 0.8136], ["O", "4f", 0.475, 0.5268, 0.3961]], "relaxed_in": "r²SCAN+U (U = 3 eV on Cu)", "starting_structure": "a calculated one from the Materials Project"}, "ground_state": {"method": "r²SCAN+U", "program": "our DFT code", "energy_above_hull_meV_per_atom": 0, "magnetic_order": "antiferromagnetic"}, "notes_on_the_results": {"notes": ["The highest energy at which Cs 5p holds most of the states is −5.53 eV, with no empty range between that and the next filled states.", "The remaining notes are on the crystal's structure and ground state.", "The electrons with a U may settle in several states, and this is the lowest that a search found in this cell."]}, "run_times": {"this_property": ["Our DFT code, r²SCAN+U single point with density of states (62 atoms, 3×3×3 k-mesh, 210-point k-mesh for the density of states, spin-polarised): 16 min on 16 vCPUs (AMD EPYC)."]}}